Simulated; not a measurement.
{"formula": "LaAsO4", "space_group": "I4_1/a", "property": "doping limits", "method": {"name": "r²SCAN supercells of the charged native defects, at one k-point, corrected for their size, and set against HSE06's band edges", "program": "VASP 6.6.1, with our DFT code for the band edges and the permittivity, and pydefect 0.10.1 for the correction", "known_error": "Where two crystals' limits differed by 0.75 eV or more, the one with the lower value had reached the higher measured carrier density in 26 of 26 p-type pairs, mostly against three oxides, and 36 of 47 n-type ones, and in wide gaps the limits can be too hopeful by 0.7 eV or more."}, "notes": ["The limits are from vacancies of La, As and O; the vacancy of a whole AsO₄ ion; interstitial La, As and O; the antisites O on La, O on As, La on O, As on O, As on La and La on As. Net charges are in brackets, with any spin. With its electrons paired, each is taken at its usual charges, or, if it has none, at growing charges of both signs, up to one that is too great for it, and beyond 4 only as far as its ions' full charges lead. Unpaired electrons are tried where one of those states has a level for them. A listed state needn't be the defect's stable one anywhere in the gap, and at a high charge may include carriers that the host traps beside it. No molecular ion was calculated as an interstitial. The supercell has 60 atoms, and its images lie 10.1 Å apart. There, at one mean-value k-point, away from Γ, VASP relaxed 98 defect structures with PBEsol, and then, with r²SCAN, each defect's best at each charge that it held. A relaxation stops, often at its first step in the second functional, once it is predicted to gain under 4 meV more in the first or 8 meV in the second, and that gain is counted. One that runs out of steps may have up to 50 meV left. The size correction (after Kumagai and Oba) uses a static permittivity of 12.6 to 15.5 by axis.", "A limit is the Fermi level at which the first of these native defects costs nothing, and says nothing of whether a dopant dissolves or is shallow.", "The remaining notes are on the crystal's structure and ground state.", "A real form can lie above another if it is made at high pressure or temperature. DFT can also misrank two forms, as r²SCAN puts rutile above anatase, and hcp Co above bcc.", "The gap in r²SCAN is typically 20 to 30% too narrow, by our tests."], "caution": "Some of these results are doubtful; see the notes after them.", "values": {"host_band_gap_eV": 6.28, "p_type_limit_above_valence_band_eV": 1.53, "n_type_limit_below_conduction_band_eV": 1.55, "growth_for_these_limits": "the best for each doping"}, "structure": {"origin_choice": 2, "cell": {"a": 5.189, "c": 11.881}, "sites": [["La", "4a", 0, 0.25, 0.125], ["As", "4b", 0, 0.25, 0.625], ["O", "16f", 0.129, 0.0061, 0.7014]], "relaxed_in": "r²SCAN", "starting_structure": "a calculated one from the Materials Project"}, "ground_state": {"method": "r²SCAN", "program": "our DFT code", "energy_above_hull_meV_per_atom": 8, "magnetic_order": "none"}, "notes_on_the_results": {"notes": ["Aligned by the mean electrostatic potential, HSE06's valence-band top lies 0.80 eV below r²SCAN's, and its conduction-band bottom 0.52 eV above r²SCAN's, whose gap is 4.96 eV with the supercell's settings. The chemical potentials are bounded by the crystal's competing phases, calculated in our DFT code with r²SCAN at 0 K, and by O₂ at 1000 K and 1 bar, with free energies from CODATA and the NIST-JANAF tables. Any lower form of its own formula is ignored.", "p-type limit: 1.53 eV, counted from the valence-band top into the gap. With the Fermi level there, the O vacancy (2+) and the AsO₄ vacancy (3+) cost nothing. This is in the growth that favours p-type doping most, with chemical potentials, counted from the elements at 0 K, of −8.73 eV for La, −2.47 eV for As and −1.10 eV for O, in equilibrium with O₂ gas at 1000 K and 1 bar.", "In that growth, with the Fermi level at the valence-band top, the formation energies, in the order in which the donors would pin it, are −3.07 eV for the O vacancy (2+), −4.60 eV for the AsO₄ vacancy (3+), −4.00 eV for interstitial As (5+), −3.86 eV for As on O (5+), −2.52 eV for interstitial As (4+, spin 1/2), −1.54 eV for interstitial As (3+), −1.74 eV for As on O (4+, spin 1/2), −0.87 eV for La on O (4+, spin 1/2), −0.16 eV for As on O (3+), 0.99 eV for interstitial La (3+), 2.66 eV for O on As (4+, spin 3/2), 1.71 eV for interstitial As (2+, spin 1/2), 0.87 eV for the O vacancy (+, spin 1/2), 1.99 eV for As on La (2+, spin 1), 3.15 eV for La on O (3+), 2.30 eV for As on O (2+, spin 1/2), 3.53 eV for O on As (3+, spin 1), 4.70 eV for O on La (3+, spin 1), 4.15 eV for interstitial La (2+, spin 1/2), 4.69 eV for La on O (2+, spin 1/2), 4.91 eV for O on As (2+, spin 1/2), 2.67 eV for As on La (+, spin 1/2), 5.70 eV for O on La (2+, spin 3/2), 5.04 eV for As on O (+), 6.64 eV for O on La (+, spin 1), 7.45 eV for O on As (+) and 8.32 eV for La on O (+). For a lower form of O on La (+, spin 1) and La on O (5+) there is only a rough estimate from PBEsol, by which each would pin the Fermi level later. Around the O vacancy (2+), its nearest As (at first 1.70 Å away) moves about 0.95 Å outwards.", "n-type limit: 1.55 eV, counted from the conduction-band bottom into the gap. With the Fermi level there, the La vacancy (3−) and La on As (2−) cost nothing. This is in the growth that favours n-type doping most, with chemical potentials, counted from the elements at 0 K, of −6.27 eV for La, −0.18 eV for As and −2.29 eV for O, in equilibrium with solid LaAsO₃ from the Materials Project.", "In that growth, with the Fermi level at the conduction-band bottom, the formation energies, in the order in which the acceptors would pin it, are −4.65 eV for the La vacancy (3−), −3.10 eV for La on As (2−), −6.20 eV for the As vacancy (5−), −6.16 eV for O on La (5−), −2.38 eV for interstitial O (2−), −2.91 eV for interstitial O (3−, spin 1/2), −3.16 eV for the As vacancy (4−, spin 1/2), −3.07 eV for O on La (4−, spin 1/2), −5.22 eV for O on As (7−), −3.72 eV for O on As (5−), −0.87 eV for O on La (3−), −1.08 eV for O on As (4−, spin 1/2), −0.34 eV for As on O (3−), 0.92 eV for the La vacancy (2−, spin 1/2), 1.30 eV for As on O (2−, spin 1/2), 2.11 eV for O on As (3−), 1.18 eV for interstitial O (−, spin 1/2), 1.40 eV for La on As (−, spin 1/2), 2.94 eV for O on La (2−, spin 1/2), 2.26 eV for As on O (−), 4.91 eV for O on As (2−, spin 1/2), 7.20 eV for O on La (−) and 8.75 eV for O on As (−, spin 1). For La on O (−) and La on O (3−) there is only a rough estimate from PBEsol, by which each would pin the Fermi level later. Around the La vacancy (3−), its 8 nearest O (at first 2.51 to 2.54 Å away) move about 0.15 Å outwards.", "HSE06 often falls short in a gap this wide. DD-RSH-CAM, a hybrid whose exact exchange follows the crystal's screening in r²SCAN, puts the band edges 8.0 eV apart, by our DFT code and without spin–orbit coupling. In oxides that is often 0.5 eV or more too wide. With its edges in place of HSE06's, the same defects would give a p-type limit of 2.64 eV and an n-type limit of 2.19 eV. In our tests on four oxides and nitrides, published n-type limits lay within about 0.2 eV of DD-RSH-CAM's, and three p-type ones between the two hybrids'.", "O on La (4+), As on O (7+), As on O (6+) and As on La (3+) are left out, since each doesn't hold that charge here, and takes electrons from the valence band or from distant atoms. O on As (6−) is left out, since it doesn't hold that charge here, and gives electrons to the conduction band or to distant atoms. Whether a defect holds a charge was tested only in PBEsol or r²SCAN, so a state that is left out might be held with the Fermi level between r²SCAN's band edge and HSE06's. A hole or an electron in a wide orbital that is made of a band's own states is taken to move with that band's edge from r²SCAN to HSE06. The formation energies above include that change, which is 0.80 eV for the La vacancy (2−, spin 1/2).", "The remaining notes are on the crystal's structure and ground state.", "The crystal lies 8 meV per atom above another structure of this formula, one from the Materials Project in space group P2_1/c."]}, "run_times": {"this_property": ["Our DFT code, r²SCAN single point (12 atoms, 75 k-points): 8 s on 4 vCPUs (Intel Xeon).", "Our DFT code, HSE06 single point with band energies (12 atoms, 32 k-points, bands at 4 k-points): 36 s on 16 vCPUs (Intel Xeon).", "Our DFT code, r²SCAN single point with band energies (12 atoms, 128 k-points, bands at 4 k-points): 7 s on 4 vCPUs (Intel Xeon).", "Our DFT code, r²SCAN DFPT Γ-point phonons, permittivity and Born charges with their ground state (12 atoms, 75 k-points, further k-points of its own for the field's response): 13 s on 16 vCPUs (AMD EPYC).", "pydefect, finite-size charge corrections, 155 runs: 1 to 4 s each on 4 vCPUs, summing to 5.9 min.", "Our DFT code, r²SCAN DFPT permittivity and Born charges with their ground state (12 atoms, 75 k-points, further k-points of its own for the field's response): 8 s on 16 vCPUs (AMD EPYC).", "Our DFT code, RPA@r²SCAN dielectric matrix at one q-point with its ground state (12 atoms, 9 k-points, 667 empty bands, 150 eV screening cutoff): 13 s on 16 vCPUs (Intel Xeon).", "Our DFT code, DD-RSH-CAM single point (12 atoms, 32 k-points): 37 s on 16 vCPUs (Intel Xeon).", "Our DFT code, DD-RSH-CAM's screened stand-in single point with band energies (12 atoms, 32 k-points, bands at 4 k-points): 33 s on 16 vCPUs (AMD EPYC).", "Its runs, timed or not, include those on the perfect crystal, and any on an element, but not those behind its hull of competing phases."]}}